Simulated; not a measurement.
{"formula": "Bi2Ge2Te5", "space_group": "P-3m1", "property": "electric field gradients and quadrupole couplings", "method": {"name": "r²SCAN+rVV10", "program": "dft", "known_error": "In our tests on 74 crystals, 83 quadrupole couplings of various elements lay typically 10% from the measured ones, and within 25% four times in five, though small ones can be far off."}, "notes": ["The gradients are for atoms at rest. Vzz is the tensor's principal value of largest size. A coupling is the size of eQVzz/h, for the isotope's tabulated quadrupole moment Q (Stone, IAEA, INDC(NDS)-0833, 2021, and for Bi arXiv:2503.19488). A site's number counts its element's sites in the structure's order. The gradients are calculated with harder PAW data than usual, which can change the gradients at elements other than Bi by about a tenth.", "Spin–orbit coupling is left out, which can move the gradients at and beside Bi and Te. In our tests it moved some heavy elements' by next to nothing, and Bi's in Bi₂Se₃ by over half.", "The remaining notes are on the crystal's structure and ground state.", "Without spin–orbit coupling, the gap in r²SCAN+rVV10 of a compound of Pb, Bi or Po can be far wider than the real one, as it is in PbTe and Bi₂Te₃.", "With spin–orbit coupling a gap in r²SCAN+rVV10 is usually too narrow, so it needn't be nearer the real one than the gap without."], "structure": {"cell": {"a": 4.303, "c": 17.429}, "sites": [["Bi", "2c", 0, 0, 0.3124], ["Ge", "2d", "1/3", "2/3", 0.0966], ["Te", "1a", 0, 0, 0], ["Te", "2d", "1/3", "2/3", 0.4133], ["Te", "2d", "1/3", "2/3", 0.8087]], "relaxed_in": "r²SCAN+rVV10", "starting_structure": "a calculated one from the Materials Project"}, "values": {"sites": {"Bi": {"Vzz_1e21_V_per_m2": 2.92, "asymmetry": 0.0, "Vzz_axis": "along c", "isotope": "209Bi", "quadrupole_coupling_size_MHz": 29.8, "highest_NQR_line_MHz": 4.97}, "Ge": {"Vzz_1e21_V_per_m2": 0.23, "asymmetry": 0.0, "isotope": "73Ge", "quadrupole_coupling_size_MHz": 1.09, "highest_NQR_line_MHz": 0.182}, "Te1": {"Vzz_1e21_V_per_m2": -3.57, "asymmetry": 0.0}, "Te2": {"Vzz_1e21_V_per_m2": -0.78, "asymmetry": 0.0}, "Te3": {"Vzz_1e21_V_per_m2": 4.88, "asymmetry": 0.0}}}, "ground_state": {"method": "r²SCAN+rVV10", "program": "dft", "energy_above_hull_meV_per_atom": 35, "magnetic_order": "none"}, "notes_on_the_results": {"notes": ["By Löwdin's projections, Bi's p orbital along the axis of Vzz holds 0.87 electrons, and the two across it 0.89 each on average. These counts move charge from anions to cations, so they compare only between sites with like neighbours, and to about 0.03 electron. In our tests an imbalance of under 0.2 electron followed the gradient poorly."]}, "run_times": {"this_property": ["r²SCAN+rVV10 single point with electric field gradients (9 atoms, 225 k-points, 800 eV cutoff): 35 s on 4 vCPUs (AMD EPYC).", "r²SCAN+rVV10 single point (9 atoms, 225 k-points): 25 s on 4 vCPUs (AMD EPYC).", "Together these used 4.0 vCPU-minutes."]}}